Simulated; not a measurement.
{"material": "Fm-3m NiSi₂(111) on Cmcm CrB(111)", "family": "joints between two conductors", "design": {"substrate": "CrB", "film": "NiSi2", "fit": 1}, "method": "One abrupt interface between two stoichiometric slabs in vacuum, at 0 K, with the film strained to the substrate. Indices are on the axes of each space group's standard setting. Each crystal was relaxed beforehand in r²SCAN+rVV10 in VASP. The learned potential PET-MAD ranked its faces and endings, and with D3 chose the arrangement, and but for magnetic metals and some other magnets set the film's thinning and inner displacements and each slab's far face, which DFT holds as they are. r²SCAN+rVV10 in our DFT code (PAW, 480 eV, dipole correction) relaxed up to 6 Å on each side of the interface, and the same atoms of each slab alone, for up to three pairs of endings. The values are those of the pair with the highest work of separation less the cost of its two cuts, which is the potential's less what the bare slabs gain in DFT.", "check_against_measurements": {"summary": "The works were compared with published values for 30 pairs. The 6 pairs of solid elements, whose values rest on estimated surface energies, were 0.27 J/m² off (root mean square), but the 24 of a metal on a carbide, nitride or boride, mostly measured as liquid drops and then raised by 28% (the median by which the solid metals' calculated surface energies exceed their liquids' measured surface tensions), were 1.3 J/m² too high on average, and their differences hardly beat predicting none (1.15 against 1.26 J/m²). The work functions of 41 faces, nearly all of elements, were 0.31 eV off, and 0.11 eV too low on average. Works between other compounds, and the distance, are unchecked. About a fifth of the library was added after this comparison: most of its magnets, ordered alloys and semimetals, every crystal of over 24 atoms, and those with Pr, Nd or a noble gas.", "properties": {"work of separation": {"bar": "missed, with an error in a change of 1.18 J/m², against a bar of 0.45 and 1.44 for predicting no change", "least_change_taken_as_resolved": "1.45 J/m²"}, "contact potential": {"bar": "missed, with an error in a change of 0.41 eV, against a bar of 0.30 and 0.82 for predicting no change", "least_change_taken_as_resolved": "0.45 eV"}}}, "warnings": ["Nothing tests how far the two crystals would react in time, or whether this interface could be grown. Other faces, endings or oxygen contents can give very different values."], "substrate": {"formula": "CrB", "space_group": "Cmcm", "lattice_lengths_A": [2.905, 7.79, 2.899], "face": "(111)", "cells_in_the_ending": 1, "outer_planes_before_relaxing": "CrB, CrB at 0.7 Å, CrB at 2.1 Å, CrB at 2.6 Å", "on_the_relaxed_bare_face": "each element's outermost atom lies at a depth of 0.0 Å for B and 0.3 Å for Cr", "bare_work_function_eV": 5.12}, "film": {"formula": "NiSi2", "space_group": "Fm-3m", "lattice_lengths_A": [5.375, 5.375, 5.375], "face": "(111)", "cells_in_the_ending": 1, "outer_planes_before_relaxing": "Si, Ni at 0.8 Å, Si at 1.6 Å", "on_the_relaxed_bare_face": "each element's outermost atom lies at a depth of 0.0 Å for Si and 0.7 Å for Ni", "note": "The lattice lengths are the unstrained crystal's, and the bare levels the strained film's.", "bare_work_function_eV": 4.63}, "fit": "8 cells of NiSi₂(111) on 6 of CrB(111), with [1-21] along [3-1-2], in 99.2 Å² and 240 atoms; the film is strained by +0.4% and −1.2% in the plane and +0.4% along its normal", "values": {"work_of_separation_J_per_m2": 3.01, "shortest_distance_across_A": 2.01, "contact_potential_eV": -0.49}, "standard_errors": {}, "definitions": {"work_of_separation_J_per_m2": "The energy to part the interface into two relaxed slabs, with the film still strained.", "shortest_distance_across_A": "The shortest distance between an atom of the substrate and one of the film.", "contact_potential_eV": "The film's work function less the substrate's, on the bare faces that join."}, "search": ["the learned potential PET-MAD, with D3's dispersion, relaxed 32 placings, and has a work of separation of 3.31 J/m² for this one", "CrB ends, before relaxing and in one cell of its face, in CrB, CrB at 0.7 Å, CrB at 2.1 Å, CrB at 2.6 Å", "NiSi₂ ends, before relaxing and in one cell of its face, in Si, Ni at 0.8 Å, Si at 1.6 Å"], "other_endings": [], "bonding": "shortest distance across 2.01 Å (Si–B, the film's atom first); contacts within 1.17 times their covalent radii and 0.7 Å of both atoms' shortest: Si–B 6.1 per nm² at 2.01–2.26 Å, Si–Cr 15.1 per nm² at 2.33–2.80 Å, Ni–Cr 8.1 per nm² at 2.66–3.06 Å", "structure": {"cell_A": [[-5.132, 4.028, 0.0], [-9.227, -12.084, 0.0], [0.0, 0.0, 36.0]], "symbols": "B Cr Cr B B Cr Cr B B Cr Cr B B Cr Cr B B Cr Cr B B Cr Cr B B Cr Cr B B Cr Cr B B Cr Cr B B Cr Cr B B Cr Cr B B Cr Cr B B Cr Cr B B Cr Cr B B Cr Cr B B Cr Cr B B Cr Cr B B Cr Cr B B Cr Cr B B Cr Cr B B Cr Cr B B Cr Cr B B Cr Cr B B Cr Cr B B Cr Cr B B Cr Cr B B Cr Cr B B Cr Cr B B Cr Cr B B Cr Cr B B Cr Cr B B Cr Cr B B Cr Cr B B Cr Cr B B Cr Cr B B Cr Cr B Si Ni Si Si Ni Si Si Ni Si Si Ni Si Si Ni Si Si Ni Si Si Ni Si Si Ni Si Si Ni Si Si Ni Si Si Ni Si Si Ni Si Si Ni Si Si Ni Si Si Ni Si Si Ni Si Si Ni Si Si Ni Si Si Ni Si Si Ni Si Si Ni Si Si Ni Si Si Ni Si Si Ni Si Si Ni Si Si Ni Si Si Ni Si Si Ni Si Si Ni Si Si Ni Si Si Ni Si Si Ni Si", "substrate_atoms": 144, "positions_from_the_learned_potential_A": [[-9.75, -4.72, 6.52], [-7.74, -4.18, 6.83], [-8.76, -6.67, 7.12], [-6.7, -6.01, 6.99], [-7.68, -5.36, 8.48], [-9.76, -4.73, 8.68], [-6.67, -7.2, 9.0], [-8.73, -6.58, 9.2], [-9.75, -5.87, 10.45], [-7.7, -5.26, 10.61], [-8.73, -7.72, 11.01], [-6.68, -7.11, 11.17], [-7.7, -6.39, 12.42], [-9.75, -5.78, 12.58], [-7.7, -4.21, 12.98], [-8.73, -7.63, 13.15], [-9.76, -6.91, 14.4], [-7.72, -6.29, 14.55], [-9.75, -4.73, 14.93], [-7.73, -4.11, 15.11], [-7.7, -7.39, 16.44], [-9.75, -6.76, 16.5], [-7.68, -5.2, 16.88], [-9.79, -4.59, 17.05], [-5.65, -4.72, 6.52], [-3.64, -4.18, 6.83], [-9.78, -2.64, 7.12], [-7.73, -1.98, 6.99], [-8.71, -1.34, 8.48], [-5.66, -4.73, 8.68], [-7.7, -3.17, 9.0], [-9.76, -2.55, 9.2], [-5.65, -5.87, 10.45], [-8.73, -1.23, 10.61], [-9.76, -3.69, 11.01], [-7.7, -3.08, 11.17], [-8.73, -2.36, 12.42], [-5.65, -5.78, 12.58], [-3.6, -4.21, 12.98], [-9.76, -3.6, 13.14], [-5.66, -6.91, 14.37], [-8.74, -2.28, 14.55], [-5.65, -4.74, 14.91], [-3.6, -4.13, 15.13], [-8.74, -3.37, 16.45], [-5.65, -6.79, 16.43], [-8.73, -1.2, 16.94], [-5.68, -4.65, 16.99], [-6.68, -0.69, 6.52], [-4.67, -0.15, 6.83], [-5.68, -2.64, 7.12], [-3.62, -1.98, 6.99], [-4.61, -1.34, 8.48], [-6.69, -0.7, 8.68], [-3.6, -3.17, 9.0], [-5.66, -2.55, 9.2], [-6.68, -1.84, 10.45], [-4.62, -1.23, 10.61], [-5.65, -3.69, 11.01], [-3.6, -3.08, 11.17], [-4.62, -2.36, 12.42], [-6.68, -1.76, 12.58], [-4.62, -0.18, 12.99], [-5.65, -3.6, 13.13], [-6.68, -2.89, 14.36], [-4.62, -2.29, 14.56], [-6.67, -0.72, 14.92], [-4.62, -0.11, 15.13], [-4.63, -3.42, 16.47], [-6.67, -2.78, 16.42], [-4.62, -1.27, 16.87], [-6.69, -0.71, 17.0], [-2.58, -0.69, 6.52], [-0.56, -0.15, 6.83], [-6.71, 1.39, 7.12], [-4.65, 2.05, 6.99], [-5.64, 2.69, 8.48], [-2.58, -0.7, 8.68], [-4.62, 0.85, 9.0], [-6.68, 1.47, 9.2], [-2.57, -1.84, 10.45], [-5.65, 2.8, 10.61], [-6.68, 0.34, 11.01], [-4.63, 0.95, 11.17], [-5.65, 1.67, 12.42], [-2.57, -1.76, 12.58], [-0.52, -0.18, 13.0], [-6.68, 0.43, 13.14], [-2.57, -2.89, 14.39], [-5.65, 1.74, 14.56], [-2.56, -0.71, 14.93], [-0.51, -0.09, 15.15], [-5.65, 0.54, 16.46], [-2.53, -2.81, 16.49], [-5.66, 2.71, 16.82], [-2.59, -0.72, 17.01], [-12.83, -8.75, 6.52], [-10.82, -8.2, 6.83], [-2.6, 1.39, 7.12], [-9.77, -10.04, 6.99], [-10.76, -9.39, 8.48], [-12.84, -8.76, 8.68], [-9.75, -11.23, 9.0], [-2.58, 1.47, 9.2], [-3.6, 2.19, 10.45], [-10.78, -9.29, 10.61], [-2.58, 0.34, 11.01], [-9.75, -11.14, 11.17], [-10.78, -10.42, 12.42], [-3.6, 2.27, 12.58], [-10.78, -8.23, 13.0], [-2.57, 0.43, 13.15], [-3.59, 1.15, 14.41], [-10.77, -10.34, 14.58], [-12.82, -8.75, 14.96], [-10.79, -8.14, 15.15], [-1.55, 0.58, 16.47], [-3.58, 1.21, 16.56], [-10.78, -9.28, 16.89], [-12.84, -8.7, 17.06], [-8.73, -8.75, 6.52], [-6.72, -8.2, 6.83], [-12.86, -6.67, 7.12], [-10.8, -6.01, 6.99], [-11.79, -5.36, 8.48], [-8.73, -8.76, 8.68], [-10.77, -7.2, 9.0], [-12.83, -6.58, 9.2], [-8.72, -9.9, 10.45], [-11.8, -5.26, 10.61], [-12.83, -7.72, 11.01], [-10.78, -7.11, 11.17], [-11.8, -6.39, 12.42], [-8.72, -9.81, 12.58], [-6.68, -8.24, 12.98], [-12.83, -7.63, 13.16], [-8.72, -10.93, 14.43], [-11.81, -6.3, 14.57], [-8.73, -8.75, 14.96], [-6.7, -8.13, 15.1], [-11.8, -7.41, 16.47], [-8.72, -10.83, 16.6], [-11.79, -5.19, 16.81], [-8.75, -8.61, 17.11], [-3.07, -0.83, 29.48], [-6.49, 1.85, 28.71], [-3.37, -3.03, 27.98], [-6.49, 1.85, 26.42], [-3.37, -3.03, 25.62], [-3.07, -0.86, 24.86], [-3.37, -3.02, 23.31], [-3.06, -0.86, 22.55], [-6.51, 1.83, 21.7], [-3.08, -0.84, 20.19], [-6.51, 1.86, 19.37], [-3.5, -3.06, 18.6], [-5.38, -3.85, 29.48], [-8.8, -1.17, 28.71], [-5.68, -6.05, 27.98], [-8.79, -1.18, 26.42], [-5.67, -6.05, 25.62], [-5.38, -3.88, 24.86], [-5.68, -6.05, 23.3], [-5.39, -3.86, 22.56], [-8.81, -1.18, 21.79], [-5.41, -3.83, 20.23], [-8.83, -1.16, 19.56], [-5.66, -5.99, 18.65], [-6.79, -0.32, 29.48], [-5.08, -1.68, 28.71], [-7.09, -2.53, 27.98], [-5.08, -1.68, 26.42], [-7.09, -2.53, 25.62], [-6.79, -0.36, 24.86], [-7.09, -2.51, 23.31], [-6.79, -0.33, 22.54], [-5.08, -1.68, 21.75], [-6.81, -0.3, 20.18], [-5.11, -1.66, 19.5], [-7.15, -2.51, 18.67], [-7.68, -6.87, 29.48], [-11.11, -4.2, 28.71], [-7.98, -9.07, 27.98], [-11.1, -4.2, 26.42], [-7.98, -9.07, 25.62], [-7.68, -6.9, 24.86], [-7.97, -9.09, 23.31], [-7.68, -6.93, 22.51], [-11.08, -4.23, 21.71], [-7.65, -6.97, 20.16], [-11.03, -4.26, 19.34], [-7.92, -9.25, 18.81], [-9.1, -3.34, 29.48], [-7.39, -4.7, 28.71], [-9.4, -5.55, 27.98], [-7.38, -4.7, 26.42], [-9.39, -5.55, 25.62], [-9.09, -3.38, 24.86], [-9.38, -5.55, 23.31], [-9.11, -3.37, 22.55], [-7.39, -4.72, 21.79], [-9.09, -3.36, 20.21], [-7.39, -4.76, 19.57], [-9.31, -5.65, 18.7], [-9.99, -9.89, 29.48], [-13.41, -7.22, 28.71], [-1.06, -0.01, 27.98], [-13.41, -7.22, 26.42], [-1.06, -0.01, 25.62], [-9.99, -9.92, 24.86], [-1.06, -0.01, 23.32], [-10.0, -9.91, 22.55], [-13.42, -7.26, 21.86], [-10.03, -9.93, 20.24], [-13.45, -7.24, 19.64], [-1.04, 0.17, 18.55], [-11.4, -6.37, 29.48], [-9.69, -7.72, 28.71], [-11.7, -8.57, 27.98], [-9.69, -7.72, 26.42], [-11.7, -8.57, 25.62], [-11.4, -6.4, 24.86], [-11.7, -8.57, 23.32], [-11.37, -6.41, 22.51], [-9.68, -7.77, 21.7], [-11.33, -6.44, 20.19], [-9.68, -7.86, 19.23], [-11.82, -8.59, 18.87], [-4.48, 2.7, 29.48], [-2.77, 1.34, 28.71], [-4.78, 0.49, 27.98], [-2.77, 1.34, 26.42], [-4.78, 0.49, 25.62], [-4.48, 2.66, 24.86], [-4.78, 0.49, 23.32], [-4.5, 2.64, 22.56], [-2.79, 1.3, 21.77], [-4.54, 2.64, 20.23], [-2.79, 1.31, 19.51], [-4.81, 0.52, 18.55]], "relaxed_positions_A": [[-9.75, -4.72, 6.52], [-7.74, -4.18, 6.83], [-8.76, -6.67, 7.12], [-6.7, -6.01, 6.99], [-7.68, -5.36, 8.48], [-9.76, -4.73, 8.68], [-6.67, -7.2, 9.0], [-8.73, -6.58, 9.2], [-9.75, -5.87, 10.45], [-7.7, -5.26, 10.61], [-8.73, -7.72, 11.01], [-6.68, -7.11, 11.17], [-7.7, -6.39, 12.42], [-9.75, -5.78, 12.58], [-7.71, -4.2, 13.0], [-8.73, -7.63, 13.16], [-9.75, -6.9, 14.41], [-7.71, -6.29, 14.57], [-9.74, -4.72, 14.95], [-7.72, -4.1, 15.14], [-7.68, -7.41, 16.48], [-9.73, -6.79, 16.53], [-7.69, -5.23, 16.87], [-9.78, -4.62, 17.07], [-5.65, -4.72, 6.52], [-3.64, -4.18, 6.83], [-9.78, -2.64, 7.12], [-7.73, -1.98, 6.99], [-8.71, -1.34, 8.48], [-5.66, -4.73, 8.68], [-7.7, -3.17, 9.0], [-9.76, -2.55, 9.2], [-5.65, -5.87, 10.45], [-8.73, -1.23, 10.61], [-9.76, -3.69, 11.01], [-7.7, -3.08, 11.17], [-8.73, -2.36, 12.42], [-5.65, -5.78, 12.58], [-3.6, -4.2, 13.01], [-9.76, -3.6, 13.15], [-5.65, -6.9, 14.39], [-8.73, -2.27, 14.57], [-5.64, -4.73, 14.94], [-3.6, -4.12, 15.16], [-8.71, -3.39, 16.5], [-5.63, -6.81, 16.47], [-8.73, -1.22, 16.94], [-5.68, -4.66, 17.04], [-6.68, -0.69, 6.52], [-4.67, -0.15, 6.83], [-5.68, -2.64, 7.12], [-3.62, -1.98, 6.99], [-4.61, -1.34, 8.48], [-6.69, -0.7, 8.68], [-3.6, -3.17, 9.0], [-5.66, -2.55, 9.2], [-6.68, -1.84, 10.45], [-4.62, -1.23, 10.61], [-5.65, -3.69, 11.01], [-3.6, -3.08, 11.17], [-4.62, -2.36, 12.42], [-6.68, -1.76, 12.58], [-4.63, -0.17, 13.02], [-5.65, -3.6, 13.15], [-6.68, -2.88, 14.39], [-4.62, -2.29, 14.58], [-6.66, -0.7, 14.94], [-4.62, -0.09, 15.16], [-4.62, -3.43, 16.52], [-6.65, -2.78, 16.46], [-4.61, -1.27, 16.86], [-6.69, -0.7, 17.03], [-2.58, -0.69, 6.52], [-0.56, -0.15, 6.83], [-6.71, 1.39, 7.12], [-4.65, 2.05, 6.99], [-5.64, 2.69, 8.48], [-2.58, -0.7, 8.68], [-4.62, 0.85, 9.0], [-6.68, 1.47, 9.2], [-2.57, -1.84, 10.45], [-5.65, 2.8, 10.61], [-6.68, 0.34, 11.01], [-4.63, 0.95, 11.17], [-5.65, 1.67, 12.42], [-2.57, -1.76, 12.58], [-0.52, -0.17, 13.02], [-6.68, 0.43, 13.15], [-2.57, -2.88, 14.42], [-5.65, 1.74, 14.59], [-2.56, -0.69, 14.95], [-0.52, -0.07, 15.16], [-5.64, 0.56, 16.51], [-2.53, -2.81, 16.53], [-5.66, 2.73, 16.82], [-2.59, -0.71, 17.04], [-12.83, -8.75, 6.52], [-10.82, -8.2, 6.83], [-2.6, 1.39, 7.12], [-9.77, -10.04, 6.99], [-10.76, -9.39, 8.48], [-12.84, -8.76, 8.68], [-9.75, -11.23, 9.0], [-2.58, 1.47, 9.2], [-3.6, 2.19, 10.45], [-10.78, -9.29, 10.61], [-2.58, 0.34, 11.01], [-9.75, -11.14, 11.17], [-10.78, -10.42, 12.42], [-3.6, 2.27, 12.58], [-10.78, -8.23, 13.02], [-2.58, 0.44, 13.16], [-3.59, 1.16, 14.44], [-10.77, -10.33, 14.59], [-12.82, -8.74, 14.98], [-10.79, -8.13, 15.16], [-1.54, 0.6, 16.51], [-3.57, 1.21, 16.61], [-10.78, -9.27, 16.88], [-12.84, -8.71, 17.08], [-8.73, -8.75, 6.52], [-6.72, -8.2, 6.83], [-12.86, -6.67, 7.12], [-10.8, -6.01, 6.99], [-11.79, -5.36, 8.48], [-8.73, -8.76, 8.68], [-10.77, -7.2, 9.0], [-12.83, -6.58, 9.2], [-8.72, -9.9, 10.45], [-11.8, -5.26, 10.61], [-12.83, -7.72, 11.01], [-10.78, -7.11, 11.17], [-11.8, -6.39, 12.42], [-8.72, -9.81, 12.58], [-6.68, -8.23, 13.0], [-12.83, -7.62, 13.17], [-8.72, -10.93, 14.44], [-11.8, -6.29, 14.58], [-8.72, -8.75, 14.97], [-6.69, -8.13, 15.12], [-11.79, -7.41, 16.49], [-8.71, -10.85, 16.64], [-11.8, -5.21, 16.83], [-8.74, -8.64, 17.1], [-3.05, -0.82, 29.55], [-6.47, 1.86, 28.78], [-3.35, -3.02, 28.05], [-6.47, 1.86, 26.49], [-3.35, -3.02, 25.68], [-3.05, -0.85, 24.93], [-3.36, -3.02, 23.37], [-3.05, -0.87, 22.61], [-6.5, 1.83, 21.74], [-3.08, -0.87, 20.24], [-6.5, 1.85, 19.42], [-3.47, -3.06, 18.66], [-5.36, -3.84, 29.55], [-8.78, -1.16, 28.78], [-5.66, -6.04, 28.05], [-8.78, -1.17, 26.49], [-5.66, -6.04, 25.68], [-5.36, -3.87, 24.93], [-5.67, -6.05, 23.36], [-5.37, -3.86, 22.61], [-8.8, -1.18, 21.83], [-5.4, -3.84, 20.26], [-8.82, -1.17, 19.6], [-5.65, -6.0, 18.7], [-6.77, -0.31, 29.55], [-5.06, -1.67, 28.78], [-7.07, -2.52, 28.05], [-5.06, -1.67, 26.49], [-7.07, -2.52, 25.68], [-6.77, -0.35, 24.93], [-7.08, -2.51, 23.36], [-6.78, -0.33, 22.59], [-5.07, -1.68, 21.78], [-6.79, -0.31, 20.22], [-5.1, -1.67, 19.53], [-7.15, -2.49, 18.72], [-7.66, -6.86, 29.55], [-11.09, -4.19, 28.78], [-7.96, -9.06, 28.05], [-11.08, -4.19, 26.49], [-7.96, -9.06, 25.68], [-7.66, -6.89, 24.93], [-7.95, -9.09, 23.37], [-7.67, -6.93, 22.57], [-11.07, -4.23, 21.75], [-7.64, -6.96, 20.21], [-11.03, -4.25, 19.41], [-7.92, -9.25, 18.84], [-9.08, -3.33, 29.55], [-7.37, -4.69, 28.78], [-9.38, -5.54, 28.05], [-7.36, -4.69, 26.49], [-9.37, -5.54, 25.68], [-9.08, -3.37, 24.93], [-9.36, -5.55, 23.37], [-9.09, -3.37, 22.6], [-7.38, -4.73, 21.83], [-9.07, -3.36, 20.25], [-7.38, -4.76, 19.59], [-9.31, -5.66, 18.73], [-9.97, -9.88, 29.55], [-13.39, -7.21, 28.78], [-1.04, -0.0, 28.05], [-13.39, -7.21, 26.49], [-1.04, -0.0, 25.68], [-9.97, -9.91, 24.93], [-1.05, -0.02, 23.38], [-9.98, -9.92, 22.61], [-13.4, -7.27, 21.88], [-10.0, -9.96, 20.29], [-13.41, -7.27, 19.64], [-1.02, 0.13, 18.63], [-11.38, -6.36, 29.55], [-9.67, -7.71, 28.78], [-11.68, -8.56, 28.05], [-9.67, -7.71, 26.49], [-11.68, -8.56, 25.68], [-11.38, -6.39, 24.93], [-11.68, -8.57, 23.38], [-11.36, -6.41, 22.57], [-9.66, -7.78, 21.74], [-11.33, -6.44, 20.23], [-9.67, -7.84, 19.35], [-11.77, -8.63, 18.91], [-4.46, 2.71, 29.55], [-2.76, 1.35, 28.78], [-4.76, 0.5, 28.05], [-2.75, 1.35, 26.49], [-4.76, 0.5, 25.68], [-4.46, 2.67, 24.93], [-4.77, 0.49, 23.38], [-4.48, 2.65, 22.62], [-2.78, 1.29, 21.82], [-4.52, 2.63, 20.27], [-2.78, 1.29, 19.55], [-4.79, 0.52, 18.6]], "largest_force_eV_per_A": 0.051}, "run_times": ["structure search with the learned potential PET-MAD and D3 (240 atoms): 430 s on 16 vCPUs (AMD EPYC).", "r²SCAN+rVV10 relaxation of a slab in our DFT code, 3 runs (96 to 240 atoms): 196 to 972 s each on 16 vCPUs (AMD EPYC).", "r²SCAN+rVV10 single point of a slab in our DFT code, 3 runs (96 to 240 atoms): 71 to 510 s each on 16 vCPUs (AMD EPYC)."]}